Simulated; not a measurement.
{"material": "Mo₅Si₃ on AlN(10-10)", "family": "contacts to nitride semiconductors", "design": {"semiconductor": "AlN", "face": "(10-10)", "contact": "Mo5Si3"}, "name": "Mo₅Si₃ on AlN(10-10)", "semiconductor": "AlN", "semiconductor_face": "(10-10)", "contact": "Mo5Si3", "contact_structure": "relaxed from COD 1537674", "contact_space_group": "I4/mcm", "spin": "none, so any magnetic order is left out", "terminating_element": null, "segregated_element": null, "method": "Periodic cells of alternating semiconductor and contact, each with two interfaces and its own orientation of the contact, which takes the strain. The learned potential PET-MAD chose each cell's endings and arrangement. Our DFT code then relaxed all but the semiconductor's middle in r²SCAN (PAW, 480 eV). A barrier joins r²SCAN's Fermi level to the bulk's HSE06 band edges through the electrostatic potential in that middle, with spin–orbit coupling in the valence edge. It and the interface energy are means of the cell's two interfaces. The interface energy is against the bulk semiconductor and the strained contact, whose strain energy is the learned potential's, at the chemical potentials given, which are in the middle of any range that is left free, and against the pure element for any added atoms. That with no reservoir has each cell at the potentials that favour it least, of those that the two crystals allow. A relaxation has settled once its forces are under 0.12 eV/Å and the next step promises under 0.03 eV, or once they are under 0.35 eV/Å and two steps have gained under 0.03 eV.", "check_against_measurements": {"summary": "This method failed its comparison with measurements on such contacts. Against published electron barriers of 13 contacts on GaN and AlN, it was 1.16 eV off (root mean square), though studies of n-type and p-type layers differ by more than that among themselves. Within one study, the difference between two contacts was 1.00 eV off, which is worse than the 0.42 eV of predicting none. AlGaN₂, BN, most compounds and interface energies are unchecked. That comparison came before the search was made to favour stoichiometric faces, and a rerun of most of its cases was still worse than predicting none. The calculated gaps of GaN and AlN are 3.15 and 5.61 eV, against a measured 3.43 (Liu et al., MRS Proceedings) and 6.02 (Physical Review B 82, 075208, 2010). So these values are this method's, and aren't known to be a real contact's.", "properties": {}}, "notes": ["with one cell, the barrier is that of the arrangement found, and another search could give a different one", "every interface is clean and at 0 K; the search lets the outer 3 to 4 Å of each crystal mix, which for a reactive metal can take up most or all of the contact, as that may be only 11 Å thick", "the search is short and can miss the lowest arrangement, and the barriers have no image lowering or band bending", "the k-mesh is shifted to leave out the zone's centre, so states at a band's very edge aren't sampled; a negative barrier means that the Fermi level lies in the band, and its size is rough", "VASP supplied the band edges' small steps from the k-mesh to the true extrema, and the spin–orbit shift", "in choosing the cells, any more or less N than a stoichiometric face has was priced at whichever end of the semiconductor's range of chemical potentials favours it least"], "electron_barrier_eV": 2.44, "hole_barrier_eV": 3.16, "hse06_band_gap_eV": 5.61, "interface_energy_J_per_m2": 2.88, "interface_energy_with_no_reservoir_J_per_m2": 3.12, "values_are": "means over the cells", "cells_without_a_result": 0, "barrier_standard_error_eV": 0.27, "barrier_standard_error_is": "from the 0.27 eV by which such a contact's cells usually scatter", "chemical_potentials_against_the_elements_eV": {"Al": -1.63, "N": -1.63, "Mo": -0.32, "Si": -0.53}, "cells": [{"contact_face": "(100)", "contact_strains_percent": [1.6, -3.4], "area_angstrom2": 46.3, "formula": "Al54Mo24N54Si17", "electron_barrier_eV": 2.44, "hole_barrier_eV": 3.16, "interface_energy_J_per_m2": 2.88, "k_mesh": [6, 4, 1], "largest_force_eV_per_angstrom": 0.072, "relaxation_settled": true, "thickest_mixed_layer_angstrom": 0.0, "contact_atoms": 41, "contact_atoms_over_3.6_angstrom_from_the_semiconductors": 27, "structure_from_the_learned_potential": {"lattice_angstrom": [[0.0, 4.974, 0.0], [-9.318, 0.0, 0.0], [-3.295, 2.228, 37.482]], "species": ["Si", "Si", "Mo", "Mo", "Mo", "Mo", "Si", "Si", "Mo", "Mo", "Mo", "Mo", "Si", "Si", "Al", "Al", "Al", "N", "N", "N", "N", "N", "Al", "N", "Al", "Al", "Al", "N", "Al", "Al", "N", "N", "N", "N", "N", "Al", "Al", "Al", "Al", "N", "Al", "N", "Al", "N", "Al", "N", "Al", "N", "Al", "N", "Al", "N", "Al", "N", "Al", "N", "Al", "N", "Al", "N", "Al", "N", "Al", "N", "Al", "N", "Al", "N", "Al", "N", "Al", "N", "Al", "N", "Al", "N", "Al", "N", "Al", "N", "Al", "N", "Al", "N", "Al", "N", "Al", "N", "Al", "N", "Al", "N", "Al", "N", "Al", "N", "Al", "N", "Al", "Al", "Al", "N", "N", "N", "Al", "N", "Al", "N", "N", "Al", "Al", "N", "Al", "Al", "N", "N", "N", "Al", "N", "N", "Al", "Al", "Si", "Si", "Si", "Mo", "Mo", "Mo", "Mo", "Si", "Si", "Mo", "Mo", "Si", "Mo", "Mo", "Si", "Mo", "Mo", "Si", "Si", "Mo", "Mo", "Mo", "Mo", "Si", "Si", "Mo", "Mo"], "cartesian_positions_angstrom": [[-2.168, 4.508, -16.328], [-2.16, 1.997, -16.255], [-6.729, 4.465, -16.182], [-6.742, 1.967, -16.158], [-0.028, 0.756, -15.521], [-4.261, 3.223, -15.256], [-8.308, 3.251, -14.569], [-5.188, 0.679, -14.379], [-1.416, 3.332, -14.335], [-2.733, 0.688, -14.078], [-7.589, 0.678, -13.662], [-6.1, 3.122, -13.419], [-3.326, 2.836, -12.843], [-0.095, 2.116, -12.73], [-3.097, 0.111, -11.313], [-9.286, 4.949, -11.232], [-6.208, 4.973, -11.223], [-6.192, 3.1, -11.23], [-0.012, 3.047, -11.183], [-3.148, 3.156, -11.116], [-4.658, 0.623, -10.358], [-1.544, 0.601, -10.34], [-7.724, 2.478, -10.326], [-7.748, 0.579, -10.316], [-4.702, 2.509, -10.284], [-1.578, 2.496, -10.268], [-4.655, 4.985, -8.526], [-7.762, 3.072, -8.54], [-1.556, 4.983, -8.51], [-7.758, 4.967, -8.496], [-1.558, 3.086, -8.514], [-4.668, 3.089, -8.514], [-3.109, 0.604, -7.636], [-9.317, 0.595, -7.633], [-6.206, 0.598, -7.631], [-9.314, 2.492, -7.618], [-6.214, 2.495, -7.609], [-3.114, 2.5, -7.608], [-6.21, 0.013, -5.82], [-6.214, 3.088, -5.832], [-3.107, 0.015, -5.823], [-3.107, 3.09, -5.832], [0.0, 0.012, -5.82], [0.001, 3.087, -5.838], [-7.765, 2.501, -4.931], [-7.765, 0.602, -4.931], [-4.659, 2.501, -4.931], [-4.659, 0.602, -4.931], [-1.553, 2.501, -4.931], [-1.553, 0.602, -4.931], [-4.659, 0.014, -3.138], [-4.659, 3.089, -3.138], [-1.553, 0.014, -3.138], [-1.553, 3.089, -3.138], [-7.765, 0.014, -3.138], [-7.765, 3.089, -3.138], [-6.212, 2.501, -2.242], [-6.212, 0.602, -2.242], [-3.106, 2.501, -2.242], [-3.106, 0.602, -2.242], [0.0, 2.501, -2.242], [0.0, 0.602, -2.242], [-3.106, 0.014, -0.448], [-3.106, 3.089, -0.448], [0.0, 0.014, -0.448], [0.0, 3.089, -0.448], [-6.212, 0.014, -0.448], [-6.212, 3.089, -0.448], [-4.659, 2.501, 0.448], [-4.659, 0.602, 0.448], [-1.553, 2.501, 0.448], [-1.553, 0.602, 0.448], [-7.765, 2.501, 0.448], [-7.765, 0.602, 0.448], [-1.553, 0.014, 2.242], [-1.553, 3.089, 2.242], [-7.765, 0.014, 2.242], [-7.765, 3.089, 2.242], [-4.659, 0.014, 2.242], [-4.659, 3.089, 2.242], [-3.106, 2.501, 3.138], [-3.106, 0.602, 3.138], [0.0, 2.501, 3.138], [0.0, 0.602, 3.138], [-6.212, 2.501, 3.138], [-6.212, 0.602, 3.138], [0.0, 0.014, 4.931], [0.0, 3.089, 4.931], [-6.212, 0.014, 4.931], [-6.212, 3.089, 4.931], [-3.106, 0.014, 4.931], [-3.106, 3.089, 4.931], [-1.557, 2.503, 5.828], [-1.555, 0.602, 5.843], [-7.768, 2.5, 5.818], [-7.768, 0.602, 5.837], [-4.651, 2.5, 5.814], [-4.655, 0.604, 5.825], [-4.639, 4.983, 7.597], [-7.772, 4.983, 7.617], [-1.564, 4.986, 7.626], [-4.632, 3.087, 7.62], [-7.774, 3.084, 7.631], [-1.566, 3.088, 7.644], [-6.191, 2.488, 8.452], [-6.195, 0.598, 8.486], [-0.018, 2.497, 8.512], [-0.013, 0.599, 8.543], [-3.113, 0.596, 8.552], [-3.103, 2.497, 8.558], [-6.123, 4.974, 10.244], [-6.165, 3.092, 10.25], [-0.038, 4.985, 10.315], [-3.143, 4.984, 10.334], [-0.023, 3.091, 10.342], [-3.112, 3.09, 10.407], [-7.717, 0.603, 11.067], [-7.707, 2.502, 11.074], [-1.602, 0.629, 11.226], [-4.656, 0.606, 11.253], [-4.688, 2.492, 11.273], [-1.559, 2.564, 11.385], [-7.434, 0.168, 12.74], [-1.906, 0.293, 12.971], [-8.598, 3.011, 13.37], [-4.813, 0.439, 13.453], [-6.124, 2.98, 13.712], [-1.49, 2.932, 14.23], [-9.266, 0.471, 14.424], [-3.871, 2.976, 14.593], [-6.909, 0.613, 14.956], [-2.912, 0.479, 15.425], [-7.992, 2.981, 15.752], [-0.812, 4.214, 16.41], [-5.374, 4.222, 16.369], [-5.331, 1.765, 16.39], [-0.807, 1.732, 16.434], [-8.0, 0.49, 17.244], [-2.87, 2.977, 17.118], [-6.956, 2.979, 18.05], [-3.78, 0.474, 17.959], [-0.049, 2.978, 18.585], [-1.422, 0.483, 18.621], [-6.079, 0.488, 19.033], [-4.702, 3.001, 19.072], [-8.453, 0.471, 19.724], [-2.294, 2.972, 19.638], [-7.543, 2.982, 20.57], [-3.297, 0.501, 20.479]]}, "structure_relaxed_in_r2scan": {"lattice_angstrom": [[0.0, 4.974, 0.0], [-9.318, 0.0, 0.0], [-3.247, 2.237, 37.545]], "species": ["Si", "Si", "Mo", "Mo", "Mo", "Mo", "Si", "Si", "Mo", "Mo", "Mo", "Mo", "Si", "Si", "Al", "Al", "Al", "N", "N", "N", "N", "N", "Al", "N", "Al", "Al", "Al", "N", "Al", "Al", "N", "N", "N", "N", "N", "Al", "Al", "Al", "Al", "N", "Al", "N", "Al", "N", "Al", "N", "Al", "N", "Al", "N", "Al", "N", "Al", "N", "Al", "N", "Al", "N", "Al", "N", "Al", "N", "Al", "N", "Al", "N", "Al", "N", "Al", "N", "Al", "N", "Al", "N", "Al", "N", "Al", "N", "Al", "N", "Al", "N", "Al", "N", "Al", "N", "Al", "N", "Al", "N", "Al", "N", "Al", "N", "Al", "N", "Al", "N", "Al", "Al", "Al", "N", "N", "N", "Al", "N", "Al", "N", "N", "Al", "Al", "N", "Al", "Al", "N", "N", "N", "Al", "N", "N", "Al", "Al", "Si", "Si", "Si", "Mo", "Mo", "Mo", "Mo", "Si", "Si", "Mo", "Mo", "Si", "Mo", "Mo", "Si", "Mo", "Mo", "Si", "Si", "Mo", "Mo", "Mo", "Mo", "Si", "Si", "Mo", "Mo"], "cartesian_positions_angstrom": [[-2.236, 4.467, -16.363], [-2.241, 1.979, -16.263], [-6.778, 4.422, -16.257], [-6.792, 1.941, -16.215], [-0.107, 0.747, -15.583], [-4.388, 3.144, -15.067], [-8.375, 3.255, -14.696], [-5.291, 0.609, -14.398], [-1.446, 3.345, -14.328], [-2.814, 0.628, -14.134], [-7.688, 0.671, -13.702], [-6.254, 3.053, -13.369], [-3.219, 2.703, -12.816], [0.019, 2.247, -12.722], [-3.091, 0.106, -11.346], [-9.223, 5.002, -11.268], [-6.27, 5.019, -11.266], [-6.189, 3.12, -11.225], [0.023, 3.092, -11.145], [-3.143, 3.147, -11.12], [-4.672, 0.623, -10.382], [-1.522, 0.617, -10.373], [-7.71, 2.494, -10.294], [-7.742, 0.612, -10.231], [-4.7, 2.506, -10.299], [-1.557, 2.507, -10.287], [-4.66, 4.994, -8.562], [-7.751, 3.09, -8.502], [-1.544, 4.996, -8.551], [-7.751, 4.983, -8.477], [-1.55, 3.097, -8.519], [-4.666, 3.094, -8.517], [-3.103, 0.606, -7.654], [-9.324, 0.603, -7.62], [-6.19, 0.604, -7.612], [-9.312, 2.5, -7.619], [-6.205, 2.5, -7.605], [-3.109, 2.506, -7.626], [-6.206, 0.014, -5.823], [-6.211, 3.091, -5.82], [-3.106, 0.018, -5.843], [-3.106, 3.09, -5.835], [-0.003, 0.014, -5.826], [-0.0, 3.09, -5.829], [-7.765, 2.501, -4.931], [-7.765, 0.602, -4.931], [-4.659, 2.501, -4.931], [-4.659, 0.602, -4.931], [-1.553, 2.501, -4.931], [-1.553, 0.602, -4.931], [-4.659, 0.014, -3.138], [-4.659, 3.089, -3.138], [-1.553, 0.014, -3.138], [-1.553, 3.089, -3.138], [-7.765, 0.014, -3.138], [-7.765, 3.089, -3.138], [-6.212, 2.501, -2.242], [-6.212, 0.602, -2.242], [-3.106, 2.501, -2.242], [-3.106, 0.602, -2.242], [0.0, 2.501, -2.242], [0.0, 0.602, -2.242], [-3.106, 0.014, -0.448], [-3.106, 3.089, -0.448], [0.0, 0.014, -0.448], [0.0, 3.089, -0.448], [-6.212, 0.014, -0.448], [-6.212, 3.089, -0.448], [-4.659, 2.501, 0.448], [-4.659, 0.602, 0.448], [-1.553, 2.501, 0.448], [-1.553, 0.602, 0.448], [-7.765, 2.501, 0.448], [-7.765, 0.602, 0.448], [-1.553, 0.014, 2.242], [-1.553, 3.089, 2.242], [-7.765, 0.014, 2.242], [-7.765, 3.089, 2.242], [-4.659, 0.014, 2.242], [-4.659, 3.089, 2.242], [-3.106, 2.501, 3.138], [-3.106, 0.602, 3.138], [0.0, 2.501, 3.138], [0.0, 0.602, 3.138], [-6.212, 2.501, 3.138], [-6.212, 0.602, 3.138], [0.0, 0.014, 4.931], [0.0, 3.089, 4.931], [-6.212, 0.014, 4.931], [-6.212, 3.089, 4.931], [-3.106, 0.014, 4.931], [-3.106, 3.089, 4.931], [-1.558, 2.504, 5.841], [-1.554, 0.602, 5.839], [-7.769, 2.501, 5.824], [-7.767, 0.603, 5.83], [-4.651, 2.501, 5.823], [-4.655, 0.605, 5.819], [-4.64, 4.989, 7.604], [-7.77, 4.989, 7.623], [-1.565, 4.992, 7.635], [-4.633, 3.093, 7.612], [-7.778, 3.089, 7.62], [-1.569, 3.092, 7.645], [-6.193, 2.5, 8.461], [-6.194, 0.609, 8.475], [-0.017, 2.506, 8.527], [-0.01, 0.607, 8.536], [-3.112, 0.603, 8.546], [-3.113, 2.506, 8.583], [-6.122, 4.989, 10.252], [-6.18, 3.114, 10.222], [-0.034, 4.988, 10.322], [-3.144, 4.989, 10.347], [-0.016, 3.104, 10.332], [-3.13, 3.102, 10.403], [-7.716, 0.626, 11.059], [-7.701, 2.53, 11.099], [-1.594, 0.632, 11.215], [-4.651, 0.634, 11.235], [-4.725, 2.525, 11.318], [-1.564, 2.574, 11.382], [-7.434, 0.265, 12.753], [-1.828, 0.352, 12.978], [-8.598, 3.052, 13.398], [-4.834, 0.43, 13.443], [-6.154, 2.995, 13.726], [-1.509, 2.904, 14.16], [-9.234, 0.432, 14.472], [-3.896, 2.935, 14.593], [-6.905, 0.549, 14.983], [-2.931, 0.435, 15.39], [-8.004, 2.926, 15.81], [-0.828, 4.164, 16.403], [-5.371, 4.18, 16.411], [-5.346, 1.722, 16.418], [-0.832, 1.704, 16.421], [-8.046, 0.44, 17.288], [-2.874, 2.936, 17.121], [-6.934, 2.945, 18.09], [-3.752, 0.45, 17.947], [-0.035, 2.934, 18.596], [-1.368, 0.447, 18.676], [-6.058, 0.456, 19.038], [-4.668, 2.963, 19.108], [-8.403, 0.438, 19.804], [-2.27, 2.942, 19.656], [-7.557, 2.958, 20.616], [-3.359, 0.466, 20.446]]}}], "notes_on_the_results": {"notes": ["the search could add or remove atoms at the chemical potentials given, as if from a reservoir, and the interface energy includes what that gained; had the two crystals been their only source, with pure elements left over, the same cells would give 3.12 J/m², or less if those elements reacted in turn"]}, "run_times": ["structure search with the learned potential PET-MAD (149 atoms): 654 s on 16 vCPUs (Intel Xeon).", "r²SCAN relaxation in our DFT code (149 atoms): 202 s on 16 vCPUs (AMD EPYC).", "r²SCAN single point in our DFT code (149 atoms): 442 s on 16 vCPUs (AMD EPYC)."]}